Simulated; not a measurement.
{"formula": "In", "space_group": "Fm-3m", "property": "the elastic constants, and the bulk, shear and Young's moduli, in HSE06+D3", "method": {"name": "small strains in HSE06, starting from the crystal as relaxed in HSE06+D3", "program": "dft", "run_in": "HSE06+D3", "as_run": ["The DFT code strained the relaxed crystal in HSE06+D3. Its stresses are corrected for a coarse k-mesh by runs of r²SCAN+rVV10. r²SCAN has next to no gap there, so that correction is rough."], "by_quantity": ["elastic constant C₁₁, elastic constant C₁₂, elastic constant C₁₃, elastic constant C₃₃, elastic constant C₄₄, elastic constant C₆₆: HSE06+D3; in the listed cell's axes, as a mean over any domains of the calculated Fm-3m structure; from a calculation that gave no moduli"], "in_general": "The crystal is relaxed in HSE06, with D3 dispersion if its ground state is in HSE06+D3 or has layers, chains or molecules, and strained slightly along each independent direction, in its magnetic order. Each cell's atoms are relaxed on a coarse k-mesh, and r²SCAN's change of stress on a fine one corrects for that, except in magnetic, correlated or nearly gapless insulators. The moduli are Hill's means at 0 K. The DFT code relaxes the crystal and each strained cell's atoms, and gives the stresses. Our own scripts combine them and fit the constants."}, "caution": "Some of these results are doubtful; see the notes after them.", "structure": {"cell": {"a": 4.626}, "sites": [["In", "4a", 0, 0, 0]], "relaxed_in": "HSE06+D3", "starting_structure": "a measured one from the Crystallography Open Database"}, "values": {"bulk_modulus_in_HSE06+D3_in_GPa": null, "shear_modulus_in_HSE06+D3_in_GPa": null, "Young's_modulus_in_HSE06+D3_in_GPa": null}, "notes_on_the_results": {"notes": ["The DFT code strained the relaxed crystal in HSE06+D3. Its stresses are corrected for a coarse k-mesh by runs of r²SCAN+rVV10. r²SCAN has next to no gap there, so that correction is rough.", "Elastic constants in GPa (atoms relaxed under strains of about 2%): C₁₁ = 47.8, C₁₂ = 51.2, C₄₄ = 9.8.", "The crystal is mechanically unstable, and has no moduli: a strain in the proportions ε₁ = ε₂ = −0.5, ε₃ = 1 lowers its energy. That strain's stiffness is so near zero that a small error could reverse this.", "With 2,744 k-points on the coarse mesh in place of 1,728, it isn't clearly stable either."], "on_the_method": {"caveats": ["The crystal is mechanically unstable, and has no moduli: a strain in the proportions ε₁ = ε₂ = −0.5, ε₃ = 1 lowers its energy. That strain's stiffness is so near zero that a small error could reverse this.", "With 2,744 k-points on the coarse mesh in place of 1,728, it isn't clearly stable either."]}}, "run_times": {"this_calculation": ["r²SCAN+rVV10 relaxation in a fixed cell for the elastic constants (1 atom, 25×25×25 k-mesh, 1 step): 16 s on 4 vCPUs (Intel Xeon).", "r²SCAN+rVV10 relaxation in a fixed cell for the elastic constants, 2 runs (1 atom, 25×25×25 k-mesh, 1 step): 14 to 20 s each on 16 vCPUs.", "HSE06+D3 relaxation in a fixed cell for the elastic constants, 2 runs (1 atom, 12×12×12 k-mesh, 1 step): 53 to 56 s each on 16 vCPUs (AMD EPYC).", "r²SCAN+rVV10 single point for the elastic constants, 6 runs (1 atom): from 2 s (12×12×12 k-mesh) to 24 s (25×25×25 k-mesh) on 4 vCPUs, summing to 44 s.", "HSE06+D3 single point for the elastic constants, 2 runs (1 atom, 14×14×14 k-mesh): 76 s to 1.8 min each on 16 vCPUs (Intel Xeon).", "Together these used 91 vCPU-minutes."]}}